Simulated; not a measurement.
{"formula": "Co(HSeO3)2·2H2O", "space_group": "P2_1/c", "property": "magnetic ground state among collinear orders", "method": {"name": "r²SCAN+U+rVV10 (U = 2.3 eV on Co)", "program": "dft", "known_error": "On oxides and halides with a U in our tests, it told rightly whether a magnet has a net moment or is an antiferromagnet in 158 of 184, missed measured ordered moments by 0.3 μB on average, and gave an order to 10 of 11 that really have none. Its competing phases and elements may have used one too. Put on one zero, their energies agreed within 0.13 meV per atom in nine of ten, but about one magnetic run in fifty ended in another state."}, "notes": ["The moments are spins alone, and a site's is that within a sphere whose radius is about 0.4 of its atom's shortest bond.", "A label such as O1 counts that element's sites, in the structure's order.", "In our tests on oxides, the gap in r²SCAN with a U missed measured ones by 0.5 eV on average, and was about as often too wide as too narrow."], "caution": "Some of these results are doubtful; see the notes after them.", "structure": {"cell": {"a": 7.067, "b": 6.795, "c": 8.318, "beta": 120.32}, "sites": [["Co", "2a", 0, 0, 0], ["H", "4e", 0.1178, 0.2149, 0.3746], ["H", "4e", 0.2089, 0.161, 0.5853], ["H", "4e", 0.5051, 0.0287, 0.2371], ["Se", "4e", 0.333, 0.7355, 0.39], ["O", "4e", 0.0795, 0.6794, 0.3447], ["O", "4e", 0.2008, 0.2324, 0.0034], ["O", "4e", 0.2896, 0.5669, 0.7545], ["O", "4e", 0.3451, 0.5452, 0.2441]], "relaxed_in": "r²SCAN+U+rVV10 (U = 2.3 eV on Co)", "starting_structure": "a calculated one from the Materials Project"}, "values": {"magnetic_order": "ferromagnetic", "kind_of_order_is_decided_in_this_method": false, "net_moment_μB_per_formula_unit": 3.0, "magnetisation_T": 0.2, "site_moments_μB": {"Co": 2.62, "O1": 0.03}, "list_of_orders": [{"order": "spins opposed in none of the Co–Co pairs at 5.37 Å, none at 6.79 Å and all at 7.01 Å", "energy_meV_per_magnetic_atom": -0.1}, {"order": "parallel spins", "energy_meV_per_magnetic_atom": 0}, {"order": "spins opposed in half of the Co–Co pairs at 5.37 Å, all at 6.79 Å and half at 7.01 Å", "energy_meV_per_magnetic_atom": 0.4}, {"order": "spins opposed in half of the Co–Co pairs at 5.37 Å, none at 6.79 Å and half at 7.01 Å", "energy_meV_per_magnetic_atom": 0.5}, {"order": "spins opposed in all of the Co–Co pairs at 5.37 Å, none at 6.79 Å and all at 7.01 Å", "energy_meV_per_magnetic_atom": 0.9}]}, "ground_state": {"method": "r²SCAN+U+rVV10", "program": "dft", "energy_above_hull_meV_per_atom": 0}, "notes_on_the_results": {"notes": ["By their coarse meshes of k-points, the list's energies can be several meV off.", "The magnetic order is undecided, since the lowest states are too close to rank with confidence. One of them has opposed spins and no net moment, and the values are for another.", "No state is clearly lower than this one, of those found from nine collinear starts. The list's distances and energies, per Co, are from rougher runs with fewer k-points, on the structure relaxed from parallel spins. With the full k-points, and relaxed only where that promised a gain, the best other state lies 0.1 meV per Co lower. That is so slight that parallel spins are shown by convention. The gap depends on the order: in r²SCAN+U+rVV10 and on the same k-points, another state, with opposed spins and no net moment, has a gap that is 0.17 eV wider. The list leaves out further states, from +1.1 up.", "The electrons with a U may settle in several states, and this is the lowest that a search found in this cell."]}}